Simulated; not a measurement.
{"formula": "Sr2Ni2Ge", "space_group": "R-3m", "property": "plasma frequency and Fermi velocity", "method": {"name": "r²SCAN+rVV10", "program": "The DFT code and BoltzTraP2 26.3.1", "known_error": "In our tests on 28 metals, its plasma frequencies missed the measured ones by 13% in the median and were mostly too high, most of all in the magnets Fe and FeSn, at 1.7 and 2.6 times the measured."}, "notes": ["BoltzTraP2 interpolated the bands from 1602 irreducible k-points. The sums over the Fermi surface are at 300 K, without spin–orbit coupling, averaged over magnetic domains. The plasma frequency is Drude's, unscreened. All electrons are taken to have one mean free path λ, which isn't calculated. Correlations that make electrons heavier are left out.", "These are the figures of the magnetic order that is given, and can change much with that order."], "structure": {"cell": {"a": 4.096, "c": 27.007}, "sites": [["Sr", "6c", 0, 0, 0.4257], ["Ni", "6c", 0, 0, 0.3184], ["Ge", "3a", 0, 0, 0]], "relaxed_in": "r²SCAN+rVV10", "starting_structure": "a calculated one from the Alexandria database"}, "values": {"plasma_frequency_eV": 4.05, "rms_fermi_velocity_1e5_m_per_s": 5.27, "resistivity_times_mean_free_path_1e-16_ohm_m2": 17.0, "lowest_plasma_frequency_eV": 2.03, "highest_plasma_frequency_eV": 4.75, "resistivity_times_mean_free_path_along_best_axis_1e-16_ohm_m2": 12.8, "resistivity_times_mean_free_path_along_worst_axis_1e-16_ohm_m2": 50.5}, "ground_state": {"method": "r²SCAN+rVV10", "program": "dft", "energy_above_hull_meV_per_atom": null, "magnetic_order": "antiferromagnetic"}, "notes_on_the_results": {"notes": ["The plasma frequency is 4.75 eV in the ab plane and 2.03 along c, with a root mean square of 4.05. On their own k-mesh, these sums have 0.59 states per eV and atom at the Fermi level.", "The resistivity times λ is 12.8 × 10⁻¹⁶ Ω m² in the ab plane and 50.5 along c, with a harmonic mean of 17.0.", "The remaining notes are on the crystal's structure and ground state.", "The spin density's absolute value adds up to 0.45 μB per formula unit, and the moments within atomic spheres, without their signs, to 0.04. Before it's relaxed, this state lies 2.5 meV per atom below the one without spin, and 2.2 on a finer k-mesh. DFT often gives a metal weak moments that the real one lacks, so this one's may not be real.", "The energy above the hull has no value, since the competing phases weren't searched for spins that no one atom holds, which could lower them too. The crystal's state without spin lies at least 90 meV per atom above the hull, by our list of measured and predicted phases in the same method, and perhaps much more."]}, "run_times": {"this_property": ["r²SCAN+rVV10 single point with band energies (10 atoms, 392 k-points, bands at 104 k-points, spin-polarised): 2.2 min on 4 vCPUs (Intel Xeon).", "r²SCAN+rVV10 single point with band energies, 8 runs (10 atoms, 392 k-points, spin-polarised): from 76 s (bands at 534 k-points) to 5.4 min (bands at 320 k-points) on 16 vCPUs (Intel Xeon), summing to 23 min.", "BoltzTraP2, band interpolation and Boltzmann transport, 4 runs (10 atoms, 12 bands): from 7 s (104 irreducible k-points) to 20 s (1,602 irreducible k-points) on 4 vCPUs, summing to 46 s.", "Together these used 6.3 vCPU-hours."]}}